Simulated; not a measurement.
{"formula": "MoS2", "space_group": "P6_3/mmc", "property": "point defect", "of": {"defect": "O on S's site"}, "method": {"name": "r²SCAN+rVV10 supercell at one k-point, searched from several starting structures in PBEsol, corrected for its size, and set against HSE06's band edges", "program": "VASP 6.6.1, with our DFT code for the band edges and the permittivity, and pydefect 0.10.1 for the correction", "known_error": "This sort of defect wasn't checked systematically, but donors' levels deeper than 0.1 eV were 0.4 eV from measured ones on average, and anion vacancies' 0.6 eV; formation energies were 0.5 eV off for Schottky and Frenkel pairs, nearly all in halides, and a like calculation of neutral oxygen vacancies was 0.8 eV off."}, "notes": ["Charges from +2 to −2 were calculated, in a supercell of 54 atoms whose images lie 9.5 Å apart. There, at one mean-value k-point, away from Γ, VASP relaxed 15 defect structures with PBEsol, and then, with r²SCAN+rVV10, the best at each charge that the defect held. A relaxation stops, often at its first step in the second functional, once it is predicted to gain under 4 meV more in the first or 8 meV in the second, and that gain is counted. One that runs out of steps may have up to 50 meV left. The size correction (after Kumagai and Oba) uses a static permittivity of 4.2 to 13.5 by axis.", "O₂ is taken as no richer than at 1000 K and 1 bar, and all else is at 0 K.", "The remaining notes are on the crystal's structure and ground state.", "A crystal with this formula and space group has been made, but this one began from another, predicted structure, and needn't have the same arrangement of atoms.", "The gap in r²SCAN+rVV10 is typically 20 to 30% too narrow, by our tests."], "caution": "Some of these results are doubtful; see the notes after them.", "values": {"host_band_gap_eV": 1.75, "stable_charges": [0], "transition_levels": [], "formation_energy_with_fermi_level_at_valence_band_top_eV": {"0": 0.45, "-1": 2.37, "-2": 4.18}, "formation_energy_with_fermi_level_in_mid_gap_eV": 0.45, "growth_for_these_energies": {"favours_the_defect": "most", "chemical_potentials_from_elements_at_0_K_eV": {"O": -3.23, "S": -1.45}, "in_equilibrium_with": ["solid MoO₂ from the Materials Project"]}}, "structure": {"cell": {"a": 3.171, "c": 13.567}, "sites": [["Mo", "2c", "1/3", "2/3", 0.25], ["S", "4e", 0, 0, 0.1353]], "relaxed_in": "r²SCAN+rVV10", "starting_structure": "a calculated one from the Alexandria database"}, "ground_state": {"method": "r²SCAN+rVV10", "program": "our DFT code", "energy_above_hull_meV_per_atom": 24, "magnetic_order": "none"}, "notes_on_the_results": {"notes": ["The perfect crystal gains by a distortion that a defect or a carrier set off in another calculation, so it is probably unstable at 0 K, and these numbers are for the undistorted form.", "Aligned by the mean electrostatic potential, HSE06's valence-band top lies 0.28 eV below r²SCAN+rVV10's, and its conduction-band bottom 0.12 eV above r²SCAN+rVV10's, whose gap is 1.34 eV with the supercell's settings. Unless it is said below, a deep level stays put while those edges move, so its depth changes by that edge's shift.", "The defect is neutral at every Fermi level, with no level in the gap. No negative state was found to be stable in the gap (though the crossing (0/−1) lies only 0.17 eV inside the conduction band).", "At a charge of 0, it has 3 Mo at 2.07 Å, where S had 3 Mo at 2.40 Å, and lies 0.5 Å off the site.", "At a charge of −1 and −2, where it isn't stable, the last carriers may be the band's own, which only so small a cell holds near the defect. An electron that might trap itself beside it wasn't sought. Only the nearest neighbours are listed, so longer bonds may be left out.", "The remaining notes are on the crystal's structure and ground state.", "The crystal lies 24 meV per atom above another structure of this formula, a measured one (COD 1531960) in space group P6_3/mmc too but with its atoms arranged differently."]}, "run_times": {"this_property": ["Our DFT code, r²SCAN single point, 2 runs (6 atoms): 5 s (98 k-points) and 6 s (432 k-points) on 4 vCPUs (AMD EPYC).", "Our DFT code, r²SCAN single point with band energies, 4 runs (6 atoms): from 4 s (98 k-points, bands at 16 k-points) to 6 s (98 k-points, bands at 67 k-points) on 4 vCPUs (AMD EPYC), summing to 20 s.", "Our DFT code, HSE06 single point with band energies (6 atoms, 162 k-points, bands at 1 k-point): 23 s on 16 vCPUs (AMD EPYC).", "Our DFT code, r²SCAN DFPT Γ-point phonons, permittivity and Born charges with their ground state (6 atoms, 162 k-points, further k-points of its own for the field's response): 35 s on 4 vCPUs (AMD EPYC).", "pydefect, finite-size charge corrections, 14 runs: 2 to 3 s each on 4 vCPUs (AMD EPYC), summing to 36 s.", "Its runs, timed or not, include those on the perfect crystal, and any on an element, but not those behind its hull of competing phases."]}}